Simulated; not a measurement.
{"material": "Mo₃S₄ on Si(001)", "family": "metallic compounds on silicon and germanium", "design": {"semiconductor": "Si", "face": "(001)", "contact": "Mo3S4"}, "name": "Mo₃S₄ on Si(001)", "semiconductor": "Si", "semiconductor_face": "(001)", "contact": "Mo3S4", "contact_structure": "relaxed from COD 1539033", "contact_space_group": "R-3", "spin": "none, so any magnetic order is left out", "terminating_element": null, "segregated_element": null, "method": "Periodic cells of alternating semiconductor and contact, each with two interfaces and its own orientation of the contact, which takes the strain. The learned potential PET-MAD chose each cell's endings and arrangement. Our DFT code then relaxed all but the semiconductor's middle in r²SCAN (PAW, 480 eV). A barrier joins r²SCAN's Fermi level to the bulk's HSE06 band edges through the electrostatic potential in that middle, with spin–orbit coupling in the valence edge. It and the interface energy are means of the cell's two interfaces. The interface energy is against the bulk semiconductor and the strained contact, whose strain energy is the learned potential's, at the chemical potentials given, which are in the middle of any range that is left free, and against the pure element for any added atoms. That with no reservoir has each cell at the potentials that favour it least, of those that the two crystals allow. A relaxation has settled once its forces are under 0.12 eV/Å and the next step promises under 0.03 eV, or once they are under 0.35 eV/Å and two steps have gained under 0.03 eV.", "check_against_measurements": {"summary": "This method failed its comparison with measurements on such contacts. Against published barriers of 12 compound contacts on Si and Ge, half of them sputtered nitrides and most with one reading, it was 0.30 eV off (root mean square). The difference between two contacts was 0.36 eV off, which is worse than the 0.26 eV of predicting none, and had the right sign in only 7 of 18 pairs that differ by 0.2 eV or more. Three of the nitrides, including the worst miss, had an amorphous layer at the interface, which the calculation lacks, but it fails without them too. SiGe and interface energies are unchecked. So these values are this method's, and aren't known to be a real contact's.", "properties": {}}, "notes": ["every interface is clean and at 0 K; the search lets the outer 3 to 4 Å of each crystal mix, which for a reactive metal can take up most or all of the contact, as that may be only 11 Å thick", "the search is short and can miss the lowest arrangement, and the barriers have no image lowering or band bending", "the k-mesh is shifted to leave out the zone's centre, so states at a band's very edge aren't sampled; a negative barrier means that the Fermi level lies in the band, and its size is rough", "VASP supplied the band edges' small steps from the k-mesh to the true extrema, and the spin–orbit shift"], "electron_barrier_eV": 0.45, "hole_barrier_eV": 0.67, "hse06_band_gap_eV": 1.12, "interface_energy_J_per_m2": 0.87, "interface_energy_with_no_reservoir_J_per_m2": 1.09, "values_are": "means over the cells", "cells_without_a_result": 0, "barrier_standard_error_eV": 0.1, "barrier_standard_error_is": "from the 0.14 eV by which such a contact's cells usually scatter", "chemical_potentials_against_the_elements_eV": {"Si": 0.0, "Mo": -0.92, "S": -0.69}, "cells": [{"contact_face": "(10-11)", "contact_strains_percent": [-4.9, -7.0], "area_angstrom2": 74.0, "formula": "Mo24S35Si93", "electron_barrier_eV": 0.47, "hole_barrier_eV": 0.65, "interface_energy_J_per_m2": 0.82, "rough_electron_barriers_at_the_semiconductors_upper_and_lower_faces_from_the_field_in_its_middle_eV": [0.39, 0.56], "k_mesh": [4, 4, 1], "largest_force_eV_per_angstrom": 0.117, "relaxation_settled": true, "thickest_mixed_layer_angstrom": 0.3, "contact_atoms": 59, "contact_atoms_over_3.6_angstrom_from_the_semiconductors": 42, "structure_from_the_learned_potential": {"lattice_angstrom": [[3.846, 7.693, 0.0], [-7.693, 3.846, 0.0], [-0.666, -2.128, 39.493]], "species": ["S", "S", "Mo", "Mo", "Mo", "Mo", "Mo", "Mo", "Mo", "Mo", "S", "S", "S", "Mo", "S", "S", "Mo", "S", "S", "S", "Si", "Si", "Si", "S", "Si", "Si", "Si", "Si", "Si", "Si", "Si", "Si", "Si", "Si", "Si", "Si", "Si", "Si", "Si", "Si", "Si", "Si", "Si", "Si", "Si", "Si", "Si", "Si", "Si", "Si", "Si", "Si", "Si", "Si", "Si", "Si", "Si", "Si", "Si", "Si", "Si", "Si", "Si", "Si", "Si", "Si", "Si", "Si", "Si", "Si", "Si", "Si", "Si", "Si", "Si", "Si", "Si", "Si", "Si", "Si", "Si", "Si", "Si", "Si", "Si", "Si", "Si", "Si", "Si", "Si", "Si", "Si", "Si", "Si", "Si", "Si", "Si", "Si", "Si", "Si", "Si", "Si", "Si", "Si", "Si", "Si", "Si", "Si", "Si", "Si", "S", "Si", "Si", "Si", "Si", "S", "S", "S", "S", "Mo", "Mo", "S", "S", "S", "S", "S", "Mo", "Mo", "Mo", "Mo", "Mo", "Mo", "Mo", "Mo", "S", "S", "S", "S", "S", "S", "Mo", "Mo", "S", "S", "S", "S", "Mo", "Mo", "S", "S", "S", "S"], "cartesian_positions_angstrom": [[2.207, 6.538, -17.824], [-3.539, 4.488, -17.769], [0.0, 2.322, -17.641], [-1.973, 8.05, -17.529], [0.578, 4.894, -17.316], [-5.219, 2.914, -17.227], [-4.321, 8.547, -16.655], [-2.337, 2.66, -16.586], [-1.75, 5.253, -16.398], [-3.791, 11.114, -16.322], [-5.93, 6.844, -16.211], [-0.21, 8.774, -16.061], [-2.91, 7.08, -15.422], [-0.256, 3.523, -15.165], [-1.093, 1.243, -15.033], [0.178, 5.863, -15.091], [-2.294, 9.328, -15.037], [-5.67, 4.061, -14.985], [-4.611, 9.744, -14.542], [-2.659, 3.97, -14.538], [1.997, 8.52, -12.897], [-5.738, 3.207, -12.878], [-2.003, 8.358, -12.775], [-5.792, 7.395, -12.74], [-1.866, 3.202, -12.648], [0.02, 7.793, -11.712], [0.022, 0.06, -11.659], [-3.949, 7.721, -11.553], [-3.846, 3.756, -11.509], [0.132, 3.808, -11.505], [0.034, 5.846, -10.32], [-3.939, 9.68, -10.243], [-3.839, 5.763, -10.243], [0.073, 1.892, -10.148], [-0.003, 9.566, -10.127], [-1.891, 5.775, -8.916], [-1.983, 9.608, -8.862], [1.881, 5.817, -8.843], [-1.892, 1.908, -8.814], [-5.713, 5.765, -8.808], [-1.898, 3.863, -7.507], [-1.943, 7.684, -7.509], [1.926, 3.87, -7.492], [-5.76, 3.83, -7.476], [1.916, 7.701, -7.447], [-0.023, 7.696, -6.122], [-3.827, 3.844, -6.131], [-3.848, 7.693, -6.125], [-7.685, 3.844, -6.113], [0.007, 3.85, -6.124], [0.0, 9.616, -4.76], [-3.846, 5.77, -4.76], [-3.846, 9.616, -4.76], [0.0, 1.923, -4.76], [0.0, 5.77, -4.76], [1.923, 5.77, -3.4], [-1.923, 1.923, -3.4], [-1.923, 5.77, -3.4], [-1.923, 9.616, -3.4], [-5.77, 5.77, -3.4], [1.923, 7.693, -2.04], [-1.923, 3.846, -2.04], [-1.923, 7.693, -2.04], [-5.77, 3.846, -2.04], [-5.77, 7.693, -2.04], [-3.846, 7.693, -0.68], [-7.693, 3.846, -0.68], [0.0, 3.846, -0.68], [0.0, 7.693, -0.68], [-3.846, 3.846, -0.68], [-3.846, 9.616, 0.68], [0.0, 1.923, 0.68], [0.0, 5.77, 0.68], [0.0, 9.616, 0.68], [-3.846, 5.77, 0.68], [-1.923, 5.77, 2.04], [-1.923, 9.616, 2.04], [-5.77, 5.77, 2.04], [1.923, 5.77, 2.04], [-1.923, 1.923, 2.04], [-1.923, 7.693, 3.4], [-5.77, 3.846, 3.4], [-5.77, 7.693, 3.4], [1.923, 7.693, 3.4], [-1.923, 3.846, 3.4], [0.0, 3.846, 4.76], [0.0, 7.693, 4.76], [-3.846, 3.846, 4.76], [-3.846, 7.693, 4.76], [-3.846, 11.539, 4.76], [-0.004, 5.765, 6.094], [0.014, 9.627, 6.131], [-3.838, 5.765, 6.135], [-3.873, 9.626, 6.12], [0.001, 1.907, 6.137], [-1.938, 9.707, 7.447], [-1.89, 5.82, 7.473], [1.878, 5.703, 7.476], [-5.763, 5.704, 7.504], [-1.912, 1.888, 7.531], [-1.917, 7.814, 8.766], [-1.907, 3.89, 8.826], [-5.8, 7.608, 8.841], [1.84, 7.581, 8.868], [-5.766, 3.833, 8.967], [-3.833, 7.709, 10.113], [-0.014, 3.607, 10.228], [-0.07, 7.948, 10.228], [-3.948, 11.328, 10.245], [-3.748, 3.88, 10.267], [-3.778, 9.46, 11.387], [-3.306, 5.836, 11.474], [-0.703, 1.71, 11.486], [-3.179, 2.036, 11.627], [-0.983, 6.379, 11.684], [0.496, 4.875, 11.896], [0.444, 1.749, 13.37], [-1.494, 7.57, 13.46], [-4.153, 5.67, 13.504], [-1.994, 2.084, 13.897], [-3.812, 8.017, 14.07], [1.453, 7.433, 14.052], [-1.379, 4.334, 14.28], [-3.127, 10.205, 14.418], [-3.973, 2.704, 15.029], [1.803, 4.653, 15.052], [-0.458, 0.473, 15.298], [-2.384, 6.218, 15.279], [0.136, 3.019, 15.512], [-1.725, 8.759, 15.649], [1.034, 8.543, 16.189], [-4.728, 6.695, 16.256], [-2.212, 3.431, 16.444], [-4.097, 9.24, 16.504], [-6.353, 5.037, 16.691], [-0.607, 6.881, 16.742], [2.525, 7.222, 17.485], [-3.245, 5.279, 17.457], [-0.217, 4.08, 17.678], [-2.127, 9.854, 17.775], [-0.692, 1.767, 17.82], [-2.612, 7.519, 17.861], [-3.058, 2.072, 18.289], [-4.992, 7.869, 18.313], [0.169, 1.563, 20.077], [-1.751, 7.304, 20.161], [-2.217, 1.844, 20.544], [-4.124, 7.62, 20.593], [1.154, 7.214, 20.699], [-4.589, 5.295, 20.662], [-1.608, 4.093, 20.918], [-3.494, 9.847, 20.981]]}, "structure_relaxed_in_r2scan": {"lattice_angstrom": [[3.846, 7.693, 0.0], [-7.693, 3.846, 0.0], [-0.606, -2.06, 39.509]], "species": ["S", "S", "Mo", "Mo", "Mo", "Mo", "Mo", "Mo", "Mo", "Mo", "S", "S", "S", "Mo", "S", "S", "Mo", "S", "S", "S", "Si", "Si", "Si", "S", "Si", "Si", "Si", "Si", "Si", "Si", "Si", "Si", "Si", "Si", "Si", "Si", "Si", "Si", "Si", "Si", "Si", "Si", "Si", "Si", "Si", "Si", "Si", "Si", "Si", "Si", "Si", "Si", "Si", "Si", "Si", "Si", "Si", "Si", "Si", "Si", "Si", "Si", "Si", "Si", "Si", "Si", "Si", "Si", "Si", "Si", "Si", "Si", "Si", "Si", "Si", "Si", "Si", "Si", "Si", "Si", "Si", "Si", "Si", "Si", "Si", "Si", "Si", "Si", "Si", "Si", "Si", "Si", "Si", "Si", "Si", "Si", "Si", "Si", "Si", "Si", "Si", "Si", "Si", "Si", "Si", "Si", "Si", "Si", "Si", "Si", "S", "Si", "Si", "Si", "Si", "S", "S", "S", "S", "Mo", "Mo", "S", "S", "S", "S", "S", "Mo", "Mo", "Mo", "Mo", "Mo", "Mo", "Mo", "Mo", "S", "S", "S", "S", "S", "S", "Mo", "Mo", "S", "S", "S", "S", "Mo", "Mo", "S", "S", "S", "S"], "cartesian_positions_angstrom": [[2.178, 6.55, -17.822], [-3.574, 4.458, -17.8], [-0.043, 2.29, -17.616], [-2.006, 8.021, -17.545], [0.57, 4.85, -17.318], [-5.228, 2.862, -17.216], [-4.346, 8.556, -16.668], [-2.392, 2.623, -16.598], [-1.774, 5.212, -16.423], [-3.804, 11.111, -16.317], [-5.951, 6.846, -16.183], [-0.226, 8.706, -16.083], [-2.921, 7.043, -15.46], [-0.291, 3.501, -15.144], [-1.093, 1.249, -15.044], [0.17, 5.822, -15.118], [-2.309, 9.257, -15.066], [-5.692, 4.01, -14.977], [-4.581, 9.749, -14.518], [-2.707, 3.957, -14.562], [2.004, 8.534, -12.883], [-5.733, 3.162, -12.804], [-1.994, 8.43, -12.712], [-5.766, 7.378, -12.723], [-1.846, 3.218, -12.654], [0.025, 7.806, -11.694], [0.024, 0.065, -11.637], [-3.93, 7.745, -11.526], [-3.822, 3.779, -11.497], [0.156, 3.811, -11.498], [0.033, 5.845, -10.316], [-3.951, 9.69, -10.218], [-3.818, 5.776, -10.234], [0.074, 1.9, -10.137], [0.013, 9.581, -10.12], [-1.883, 5.778, -8.903], [-1.976, 9.613, -8.866], [1.872, 5.822, -8.825], [-1.888, 1.916, -8.804], [-5.706, 5.771, -8.809], [-1.889, 3.867, -7.498], [-1.939, 7.689, -7.506], [1.928, 3.869, -7.487], [-5.753, 3.832, -7.478], [1.916, 7.708, -7.438], [-0.022, 7.701, -6.118], [-3.824, 3.845, -6.129], [-3.846, 7.694, -6.124], [-7.681, 3.845, -6.114], [0.012, 3.85, -6.12], [0.0, 9.616, -4.76], [-3.846, 5.77, -4.76], [-3.846, 9.616, -4.76], [0.0, 1.923, -4.76], [0.0, 5.77, -4.76], [1.923, 5.77, -3.4], [-1.923, 1.923, -3.4], [-1.923, 5.77, -3.4], [-1.923, 9.616, -3.4], [-5.77, 5.77, -3.4], [1.923, 7.693, -2.04], [-1.923, 3.846, -2.04], [-1.923, 7.693, -2.04], [-5.77, 3.846, -2.04], [-5.77, 7.693, -2.04], [-3.846, 7.693, -0.68], [-7.693, 3.846, -0.68], [0.0, 3.846, -0.68], [0.0, 7.693, -0.68], [-3.846, 3.846, -0.68], [-3.846, 9.616, 0.68], [0.0, 1.923, 0.68], [0.0, 5.77, 0.68], [0.0, 9.616, 0.68], [-3.846, 5.77, 0.68], [-1.923, 5.77, 2.04], [-1.923, 9.616, 2.04], [-5.77, 5.77, 2.04], [1.923, 5.77, 2.04], [-1.923, 1.923, 2.04], [-1.923, 7.693, 3.4], [-5.77, 3.846, 3.4], [-5.77, 7.693, 3.4], [1.923, 7.693, 3.4], [-1.923, 3.846, 3.4], [0.0, 3.846, 4.76], [0.0, 7.693, 4.76], [-3.846, 3.846, 4.76], [-3.846, 7.693, 4.76], [-3.846, 11.539, 4.76], [-0.006, 5.764, 6.089], [0.018, 9.626, 6.13], [-3.84, 5.763, 6.134], [-3.87, 9.624, 6.114], [-0.001, 1.906, 6.138], [-1.937, 9.697, 7.441], [-1.892, 5.811, 7.47], [1.88, 5.7, 7.463], [-5.766, 5.7, 7.502], [-1.911, 1.888, 7.532], [-1.92, 7.802, 8.756], [-1.914, 3.891, 8.827], [-5.816, 7.61, 8.832], [1.84, 7.576, 8.851], [-5.777, 3.825, 8.961], [-3.848, 7.714, 10.094], [-0.027, 3.597, 10.22], [-0.064, 7.921, 10.213], [-3.95, 11.318, 10.229], [-3.763, 3.856, 10.26], [-3.775, 9.453, 11.389], [-3.323, 5.833, 11.447], [-0.742, 1.698, 11.461], [-3.196, 2.006, 11.61], [-1.013, 6.364, 11.664], [0.475, 4.867, 11.899], [0.406, 1.756, 13.38], [-1.507, 7.618, 13.412], [-4.171, 5.69, 13.487], [-2.03, 2.104, 13.929], [-3.815, 8.034, 14.055], [1.47, 7.463, 14.062], [-1.377, 4.319, 14.33], [-3.122, 10.227, 14.375], [-4.0, 2.787, 15.06], [1.807, 4.68, 15.057], [-0.459, 0.482, 15.316], [-2.368, 6.234, 15.23], [0.176, 3.036, 15.565], [-1.708, 8.775, 15.629], [1.034, 8.591, 16.192], [-4.759, 6.703, 16.209], [-2.198, 3.475, 16.472], [-4.082, 9.224, 16.478], [-6.358, 5.037, 16.738], [-0.602, 6.891, 16.724], [2.507, 7.202, 17.48], [-3.222, 5.323, 17.432], [-0.203, 4.077, 17.728], [-2.126, 9.854, 17.743], [-0.689, 1.762, 17.817], [-2.607, 7.529, 17.855], [-3.042, 2.078, 18.294], [-4.974, 7.857, 18.302], [0.183, 1.585, 20.092], [-1.74, 7.364, 20.139], [-2.176, 1.894, 20.568], [-4.094, 7.673, 20.602], [1.175, 7.276, 20.704], [-4.561, 5.355, 20.681], [-1.53, 4.137, 20.894], [-3.479, 9.891, 21.024]]}}, {"contact_face": "(10-11)", "contact_strains_percent": [-4.9, -7.0], "area_angstrom2": 74.0, "formula": "Mo24S35Si90", "electron_barrier_eV": 0.43, "hole_barrier_eV": 0.69, "interface_energy_J_per_m2": 0.92, "rough_electron_barriers_at_the_semiconductors_upper_and_lower_faces_from_the_field_in_its_middle_eV": [0.52, 0.33], "k_mesh": [4, 4, 1], "largest_force_eV_per_angstrom": 0.052, "relaxation_settled": true, "thickest_mixed_layer_angstrom": 0.3, "contact_atoms": 59, "contact_atoms_over_3.6_angstrom_from_the_semiconductors": 40, "structure_from_the_learned_potential": {"lattice_angstrom": [[-7.693, -3.846, 0.0], [3.846, -7.693, 0.0], [1.318, 1.242, 38.142]], "species": ["S", "S", "Mo", "Mo", "Mo", "Mo", "Mo", "Mo", "Mo", "Mo", "S", "S", "S", "Mo", "Mo", "S", "S", "S", "S", "S", "Si", "S", "Si", "Si", "Si", "Si", "Si", "Si", "Si", "Si", "Si", "Si", "Si", "Si", "Si", "Si", "Si", "Si", "Si", "Si", "Si", "Si", "Si", "Si", "Si", "Si", "Si", "Si", "Si", "Si", "Si", "Si", "Si", "Si", "Si", "Si", "Si", "Si", "Si", "Si", "Si", "Si", "Si", "Si", "Si", "Si", "Si", "Si", "Si", "Si", "Si", "Si", "Si", "Si", "Si", "Si", "Si", "Si", "Si", "Si", "Si", "Si", "Si", "Si", "Si", "Si", "Si", "Si", "Si", "Si", "Si", "Si", "Si", "Si", "Si", "Si", "Si", "Si", "Si", "Si", "Si", "Si", "Si", "Si", "Si", "Si", "Si", "Si", "Si", "Si", "S", "Si", "S", "S", "S", "S", "Mo", "S", "S", "Mo", "S", "S", "S", "Mo", "Mo", "Mo", "Mo", "Mo", "Mo", "Mo", "Mo", "S", "S", "S", "S", "S", "S", "Mo", "Mo", "S", "S", "S", "S", "Mo", "Mo", "S", "S", "S", "S"], "cartesian_positions_angstrom": [[0.138, -3.031, -17.893], [-1.773, -8.722, -17.834], [-3.27, -4.838, -17.795], [2.498, -6.763, -17.752], [-5.258, -6.532, -17.448], [0.506, -8.445, -17.386], [0.267, -0.823, -16.784], [-1.631, -6.498, -16.702], [-1.722, -2.527, -16.487], [-3.616, -8.284, -16.437], [-5.09, -4.276, -16.436], [0.708, -6.208, -16.276], [-3.67, -10.436, -15.294], [-3.831, -5.913, -15.307], [2.007, -7.907, -15.286], [0.215, -9.474, -15.188], [-1.878, -4.537, -15.117], [-5.506, -7.637, -15.02], [-2.097, -7.673, -14.653], [-0.171, -1.878, -14.488], [-6.927, -3.997, -13.567], [-4.895, -4.707, -13.286], [1.743, -6.96, -12.899], [2.003, -4.55, -12.891], [-1.732, -4.635, -12.851], [-1.974, -6.996, -12.616], [0.12, -3.917, -11.643], [-3.639, -3.972, -11.643], [3.576, -7.553, -11.524], [-0.022, -7.571, -11.517], [-3.905, -7.678, -11.515], [-3.833, -1.936, -10.363], [-0.027, -1.919, -10.344], [-3.778, -9.566, -10.136], [-3.886, -5.766, -10.137], [0.016, -5.719, -10.093], [-1.928, -1.954, -8.932], [-5.845, -5.743, -8.866], [-1.839, -9.63, -8.858], [1.967, -5.748, -8.79], [-1.939, -5.762, -8.787], [1.93, -7.72, -7.512], [-5.776, -3.845, -7.48], [-5.776, -7.66, -7.47], [-1.94, -3.825, -7.475], [-1.891, -7.708, -7.476], [0.022, -7.698, -6.121], [-0.009, -3.84, -6.119], [-0.007, -0.002, -6.126], [-3.835, -7.69, -6.127], [-3.856, -3.845, -6.117], [0.0, -5.77, -4.76], [0.0, -1.923, -4.76], [-3.846, -9.616, -4.76], [-3.846, -5.77, -4.76], [-3.846, -1.923, -4.76], [-1.923, -1.923, -3.4], [1.923, -5.77, -3.4], [-5.77, -5.77, -3.4], [-1.923, -9.616, -3.4], [-1.923, -5.77, -3.4], [1.923, -7.693, -2.04], [1.923, -3.846, -2.04], [-5.77, -3.846, -2.04], [-1.923, -7.693, -2.04], [-1.923, -3.846, -2.04], [0.0, -3.846, -0.68], [0.0, 0.0, -0.68], [-3.846, -7.693, -0.68], [-3.846, -3.846, -0.68], [0.0, -7.693, -0.68], [0.0, -1.923, 0.68], [-3.846, -9.616, 0.68], [-3.846, -5.77, 0.68], [-3.846, -1.923, 0.68], [0.0, -5.77, 0.68], [1.923, -5.77, 2.04], [-5.77, -5.77, 2.04], [-1.923, -9.616, 2.04], [-1.923, -5.77, 2.04], [-1.923, -1.923, 2.04], [1.923, -3.846, 3.4], [-5.77, -3.846, 3.4], [-1.923, -7.693, 3.4], [-1.923, -3.846, 3.4], [1.923, -7.693, 3.4], [3.846, -7.693, 4.76], [-3.846, -7.693, 4.76], [-3.846, -3.846, 4.76], [0.0, -7.693, 4.76], [0.0, -3.846, 4.76], [-3.883, -9.617, 6.152], [-3.884, -5.765, 6.136], [-3.786, -1.906, 6.114], [-0.072, -5.785, 6.122], [0.081, -1.931, 6.094], [-1.803, -1.944, 7.436], [-1.874, -9.567, 7.446], [1.808, -5.875, 7.5], [-1.993, -5.75, 7.52], [-5.766, -5.789, 7.566], [-5.844, -3.756, 8.834], [-2.199, -7.674, 8.867], [1.808, -3.981, 8.874], [2.05, -7.806, 8.882], [-1.914, -3.809, 8.868], [-3.889, -3.315, 10.012], [-3.853, -10.803, 10.159], [-4.029, -8.353, 10.162], [-0.017, -3.663, 10.305], [-0.85, -7.173, 10.525], [0.61, -8.789, 10.513], [0.762, -1.731, 10.691], [-3.605, -4.511, 11.832], [2.088, -6.284, 12.055], [-0.297, -4.463, 12.403], [-0.113, -0.342, 12.508], [-3.906, -7.562, 12.348], [-2.19, -1.592, 12.479], [-1.975, -6.172, 12.587], [-2.187, -10.269, 12.579], [-0.74, -7.798, 13.752], [-6.567, -5.855, 13.707], [-2.248, -3.768, 13.702], [-4.117, -9.499, 13.814], [-4.214, -5.558, 13.986], [1.581, -7.429, 14.101], [-0.598, -5.534, 14.755], [-6.384, -3.615, 14.728], [-2.592, -7.251, 15.081], [-0.68, -1.46, 15.106], [-4.091, -3.355, 15.104], [1.7, -5.217, 15.222], [-1.022, -3.562, 15.955], [-2.88, -9.354, 16.027], [-4.615, -6.562, 16.184], [1.18, -8.486, 16.305], [-2.85, -4.968, 16.278], [2.938, -6.874, 16.378], [-1.116, -6.623, 16.853], [-6.895, -4.715, 16.875], [-3.436, -4.217, 18.584], [2.337, -6.127, 18.624], [-1.691, -5.867, 19.14], [-7.476, -3.949, 19.116], [0.075, -4.269, 19.226], [-1.878, -10.031, 19.206], [-3.53, -7.268, 19.493], [-1.64, -1.468, 19.505]]}, "structure_relaxed_in_r2scan": {"lattice_angstrom": [[-7.693, -3.846, 0.0], [3.846, -7.693, 0.0], [1.293, 1.284, 38.137]], "species": ["S", "S", "Mo", "Mo", "Mo", "Mo", "Mo", "Mo", "Mo", "Mo", "S", "S", "S", "Mo", "Mo", "S", "S", "S", "S", "S", "Si", "S", "Si", "Si", "Si", "Si", "Si", "Si", "Si", "Si", "Si", "Si", "Si", "Si", "Si", "Si", "Si", "Si", "Si", "Si", "Si", "Si", "Si", "Si", "Si", "Si", "Si", "Si", "Si", "Si", "Si", "Si", "Si", "Si", "Si", "Si", "Si", "Si", "Si", "Si", "Si", "Si", "Si", "Si", "Si", "Si", "Si", "Si", "Si", "Si", "Si", "Si", "Si", "Si", "Si", "Si", "Si", "Si", "Si", "Si", "Si", "Si", "Si", "Si", "Si", "Si", "Si", "Si", "Si", "Si", "Si", "Si", "Si", "Si", "Si", "Si", "Si", "Si", "Si", "Si", "Si", "Si", "Si", "Si", "Si", "Si", "Si", "Si", "Si", "Si", "S", "Si", "S", "S", "S", "S", "Mo", "S", "S", "Mo", "S", "S", "S", "Mo", "Mo", "Mo", "Mo", "Mo", "Mo", "Mo", "Mo", "S", "S", "S", "S", "S", "S", "Mo", "Mo", "S", "S", "S", "S", "Mo", "Mo", "S", "S", "S", "S"], "cartesian_positions_angstrom": [[0.122, -3.087, -17.909], [-1.797, -8.812, -17.808], [-3.262, -4.91, -17.77], [2.504, -6.834, -17.75], [-5.275, -6.552, -17.418], [0.49, -8.502, -17.357], [0.295, -0.89, -16.786], [-1.635, -6.596, -16.695], [-1.726, -2.578, -16.464], [-3.641, -8.341, -16.381], [-5.089, -4.334, -16.417], [0.69, -6.277, -16.287], [-3.709, -10.505, -15.316], [-3.835, -5.967, -15.267], [2.004, -7.948, -15.265], [0.213, -9.514, -15.163], [-1.888, -4.586, -15.115], [-5.551, -7.678, -14.977], [-2.089, -7.746, -14.621], [-0.163, -1.864, -14.422], [-6.868, -3.993, -13.549], [-4.882, -4.738, -13.256], [1.736, -6.964, -12.911], [2.002, -4.556, -12.863], [-1.737, -4.638, -12.841], [-1.986, -6.996, -12.612], [0.114, -3.894, -11.64], [-3.646, -3.948, -11.621], [3.578, -7.53, -11.535], [-0.027, -7.561, -11.521], [-3.906, -7.662, -11.501], [-3.842, -1.918, -10.354], [-0.034, -1.892, -10.349], [-3.779, -9.555, -10.135], [-3.89, -5.752, -10.124], [0.009, -5.71, -10.099], [-1.931, -1.947, -8.932], [-5.85, -5.726, -8.864], [-1.847, -9.616, -8.853], [1.958, -5.743, -8.799], [-1.937, -5.753, -8.789], [1.928, -7.714, -7.516], [-5.78, -3.832, -7.479], [-5.78, -7.654, -7.478], [-1.942, -3.817, -7.479], [-1.892, -7.697, -7.474], [0.022, -7.696, -6.12], [-0.01, -3.84, -6.12], [-0.01, -0.0, -6.126], [-3.84, -7.688, -6.129], [-3.858, -3.843, -6.117], [0.0, -5.77, -4.76], [0.0, -1.923, -4.76], [-3.846, -9.616, -4.76], [-3.846, -5.77, -4.76], [-3.846, -1.923, -4.76], [-1.923, -1.923, -3.4], [1.923, -5.77, -3.4], [-5.77, -5.77, -3.4], [-1.923, -9.616, -3.4], [-1.923, -5.77, -3.4], [1.923, -7.693, -2.04], [1.923, -3.846, -2.04], [-5.77, -3.846, -2.04], [-1.923, -7.693, -2.04], [-1.923, -3.846, -2.04], [0.0, -3.846, -0.68], [0.0, 0.0, -0.68], [-3.846, -7.693, -0.68], [-3.846, -3.846, -0.68], [0.0, -7.693, -0.68], [0.0, -1.923, 0.68], [-3.846, -9.616, 0.68], [-3.846, -5.77, 0.68], [-3.846, -1.923, 0.68], [0.0, -5.77, 0.68], [1.923, -5.77, 2.04], [-5.77, -5.77, 2.04], [-1.923, -9.616, 2.04], [-1.923, -5.77, 2.04], [-1.923, -1.923, 2.04], [1.923, -3.846, 3.4], [-5.77, -3.846, 3.4], [-1.923, -7.693, 3.4], [-1.923, -3.846, 3.4], [1.923, -7.693, 3.4], [3.846, -7.693, 4.76], [-3.846, -7.693, 4.76], [-3.846, -3.846, 4.76], [0.0, -7.693, 4.76], [0.0, -3.846, 4.76], [-3.883, -9.618, 6.151], [-3.889, -5.763, 6.128], [-3.785, -1.908, 6.112], [-0.065, -5.783, 6.121], [0.082, -1.931, 6.095], [-1.806, -1.946, 7.428], [-1.875, -9.574, 7.44], [1.813, -5.862, 7.501], [-1.996, -5.764, 7.505], [-5.764, -5.779, 7.567], [-5.825, -3.755, 8.835], [-2.202, -7.687, 8.846], [1.811, -3.958, 8.872], [2.062, -7.801, 8.869], [-1.931, -3.828, 8.838], [-3.872, -3.311, 10.012], [-3.837, -10.807, 10.139], [-4.033, -8.372, 10.155], [-0.059, -3.674, 10.274], [-0.832, -7.147, 10.477], [0.615, -8.783, 10.508], [0.702, -1.736, 10.624], [-3.584, -4.544, 11.8], [2.098, -6.299, 12.057], [-0.261, -4.471, 12.349], [-0.098, -0.354, 12.509], [-3.872, -7.58, 12.318], [-2.147, -1.593, 12.5], [-1.957, -6.18, 12.54], [-2.144, -10.296, 12.562], [-0.726, -7.795, 13.721], [-6.527, -5.854, 13.694], [-2.212, -3.757, 13.658], [-4.09, -9.491, 13.798], [-4.195, -5.499, 13.989], [1.591, -7.406, 14.116], [-0.57, -5.562, 14.727], [-6.358, -3.612, 14.712], [-2.576, -7.222, 15.053], [-0.663, -1.442, 15.082], [-4.053, -3.298, 15.102], [1.734, -5.199, 15.241], [-1.01, -3.551, 15.882], [-2.891, -9.318, 16.007], [-4.576, -6.515, 16.178], [1.208, -8.472, 16.308], [-2.814, -4.945, 16.257], [2.96, -6.875, 16.398], [-1.109, -6.602, 16.853], [-6.87, -4.685, 16.851], [-3.461, -4.234, 18.584], [2.3, -6.165, 18.637], [-1.75, -5.891, 19.172], [-7.517, -3.971, 19.104], [0.03, -4.322, 19.227], [-1.911, -10.076, 19.187], [-3.565, -7.289, 19.548], [-1.658, -1.507, 19.51]]}}], "notes_on_the_results": {"notes": ["the search could add or remove atoms at the chemical potentials given, as if from a reservoir, and the interface energy includes what that gained; had the two crystals been their only source, with pure elements left over, the same cells would give 1.09 J/m², or less if those elements reacted in turn"]}, "run_times": ["structure search with the learned potential PET-MAD, 2 runs (149 to 152 atoms): 585 to 593 s each on 16 vCPUs (AMD EPYC).", "r²SCAN relaxation in our DFT code, 2 runs (149 to 152 atoms): 181 to 234 s each on 16 vCPUs (Intel Xeon).", "r²SCAN single point in our DFT code (152 atoms): 831 s on 16 vCPUs (AMD EPYC).", "r²SCAN single point in our DFT code (149 atoms): 270 s on 16 vCPUs (Intel Xeon)."]}